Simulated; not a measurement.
{"formula": "K4Mo3O7(O2)4·2H2O", "space_group": "P-1", "property": "electric field gradients and quadrupole couplings", "method": {"name": "r²SCAN", "program": "dft", "known_error": "In our tests on 74 crystals, 83 quadrupole couplings of various elements lay typically 10% from the measured ones, and within 25% four times in five, though small ones can be far off."}, "notes": ["The gradients are for atoms at rest. Vzz is the tensor's principal value of largest size. A coupling is the size of eQVzz/h, for the isotope's tabulated quadrupole moment Q (Stone, IAEA, INDC(NDS)-0833, 2021). A site's number counts its element's sites in the structure's order.", "Our tests had no ²H. Where water or a CH₃, NH₃ or NH₄ group turns, a measured coupling is an average, and can be far smaller.", "The remaining notes are on the crystal's structure and ground state.", "The gap in r²SCAN is typically 20 to 30% too narrow, by our tests."], "caution": "Some of these results are doubtful; see the notes after them.", "values": {"sites": {"K1": {"Vzz_1e21_V_per_m2": 0.5, "asymmetry": 0.4, "Vzz_axis": "towards a neighbouring O", "isotope": "39K", "quadrupole_coupling_size_MHz": 0.733, "highest_NQR_line_MHz": 0.376}, "K2": {"Vzz_1e21_V_per_m2": 1.22, "asymmetry": 0.28, "Vzz_axis": "at 51° to the line to its nearest atom, an H", "isotope": "39K", "quadrupole_coupling_size_MHz": 1.78, "highest_NQR_line_MHz": 0.902}, "K3": {"Vzz_1e21_V_per_m2": -1.22, "asymmetry": 0.17, "Vzz_axis": "towards a neighbouring O", "isotope": "39K", "quadrupole_coupling_size_MHz": 1.78, "highest_NQR_line_MHz": 0.896}, "K4": {"Vzz_1e21_V_per_m2": 1.62, "asymmetry": 0.44, "Vzz_axis": "at 69° to its shortest bond (to O)", "isotope": "39K", "quadrupole_coupling_size_MHz": 2.36, "highest_NQR_line_MHz": 1.22}, "Mo1": {"Vzz_1e21_V_per_m2": 13.5, "asymmetry": 0.4, "isotope": "95Mo", "quadrupole_coupling_size_MHz": 7.17, "highest_NQR_line_MHz": 2.09}, "Mo2": {"Vzz_1e21_V_per_m2": -2.25, "asymmetry": 0.93, "isotope": "95Mo", "quadrupole_coupling_size_MHz": 1.2, "highest_NQR_line_MHz": 0.321}, "Mo3": {"Vzz_1e21_V_per_m2": 12.3, "asymmetry": 0.25, "isotope": "95Mo", "quadrupole_coupling_size_MHz": 6.53, "highest_NQR_line_MHz": 1.93}, "O1": {"Vzz_1e21_V_per_m2": 27.7, "asymmetry": 0.54, "isotope": "17O", "quadrupole_coupling_size_MHz": 17.2, "highest_NQR_line_MHz": 4.9}, "O2": {"Vzz_1e21_V_per_m2": -5.85, "asymmetry": 0.9, "isotope": "17O", "quadrupole_coupling_size_MHz": 3.62, "highest_NQR_line_MHz": 0.974}, "O3": {"Vzz_1e21_V_per_m2": 27.5, "asymmetry": 0.53, "isotope": "17O", "quadrupole_coupling_size_MHz": 17.0, "highest_NQR_line_MHz": 4.87}, "O4": {"Vzz_1e21_V_per_m2": 26.2, "asymmetry": 0.66, "isotope": "17O", "quadrupole_coupling_size_MHz": 16.2, "highest_NQR_line_MHz": 4.53}, "O5": {"Vzz_1e21_V_per_m2": -13.9, "asymmetry": 0.77, "isotope": "17O", "quadrupole_coupling_size_MHz": 8.58, "highest_NQR_line_MHz": 2.36}, "O6": {"Vzz_1e21_V_per_m2": 25.7, "asymmetry": 0.67, "isotope": "17O", "quadrupole_coupling_size_MHz": 15.9, "highest_NQR_line_MHz": 4.45}, "O7": {"Vzz_1e21_V_per_m2": 2.25, "asymmetry": 0.6, "isotope": "17O", "quadrupole_coupling_size_MHz": 1.39, "highest_NQR_line_MHz": 0.394}, "O8": {"Vzz_1e21_V_per_m2": 3.77, "asymmetry": 0.58, "isotope": "17O", "quadrupole_coupling_size_MHz": 2.33, "highest_NQR_line_MHz": 0.661}, "O9": {"Vzz_1e21_V_per_m2": 1.57, "asymmetry": 0.81, "isotope": "17O", "quadrupole_coupling_size_MHz": 0.969, "highest_NQR_line_MHz": 0.264}, "O10": {"Vzz_1e21_V_per_m2": 28.0, "asymmetry": 0.53, "isotope": "17O", "quadrupole_coupling_size_MHz": 17.3, "highest_NQR_line_MHz": 4.95}, "O11": {"Vzz_1e21_V_per_m2": 2.08, "asymmetry": 0.92, "isotope": "17O", "quadrupole_coupling_size_MHz": 1.29, "highest_NQR_line_MHz": 0.345}, "O12": {"Vzz_1e21_V_per_m2": 28.5, "asymmetry": 0.53, "isotope": "17O", "quadrupole_coupling_size_MHz": 17.6, "highest_NQR_line_MHz": 5.03}, "O13": {"Vzz_1e21_V_per_m2": -2.13, "asymmetry": 0.58, "isotope": "17O", "quadrupole_coupling_size_MHz": 1.32, "highest_NQR_line_MHz": 0.373}, "O14": {"Vzz_1e21_V_per_m2": -15.0, "asymmetry": 0.76, "isotope": "17O", "quadrupole_coupling_size_MHz": 9.29, "highest_NQR_line_MHz": 2.55}, "O15": {"Vzz_1e21_V_per_m2": 25.4, "asymmetry": 0.68, "isotope": "17O", "quadrupole_coupling_size_MHz": 15.7, "highest_NQR_line_MHz": 4.39}, "O16": {"Vzz_1e21_V_per_m2": 25.1, "asymmetry": 0.68, "isotope": "17O", "quadrupole_coupling_size_MHz": 15.5, "highest_NQR_line_MHz": 4.33}, "O17": {"Vzz_1e21_V_per_m2": -2.0, "asymmetry": 0.69, "isotope": "17O", "quadrupole_coupling_size_MHz": 1.24, "highest_NQR_line_MHz": 0.345}, "H1": {"Vzz_1e21_V_per_m2": 3.1, "asymmetry": 0.17, "isotope": "2H", "quadrupole_coupling_size_MHz": 0.214, "highest_NQR_line_MHz": 0.17}, "H2": {"Vzz_1e21_V_per_m2": 3.78, "asymmetry": 0.11, "isotope": "2H", "quadrupole_coupling_size_MHz": 0.261, "highest_NQR_line_MHz": 0.203}, "H3": {"Vzz_1e21_V_per_m2": 3.75, "asymmetry": 0.14, "isotope": "2H", "quadrupole_coupling_size_MHz": 0.259, "highest_NQR_line_MHz": 0.203}, "H4": {"Vzz_1e21_V_per_m2": 3.98, "asymmetry": 0.13, "isotope": "2H", "quadrupole_coupling_size_MHz": 0.275, "highest_NQR_line_MHz": 0.215}}}, "structure": {"cell": {"a": 8.436, "b": 8.391, "c": 12.172, "alpha": 103.25, "beta": 104.82, "gamma": 102.63}, "sites": [["K", "2i", 0.0674, 0.3042, 0.4155], ["K", "2i", 0.2706, 0.4488, 0.036], ["K", "2i", 0.3326, 0.9871, 0.0893], ["K", "2i", 0.4294, 0.7616, 0.5216], ["Mo", "2i", 0.0835, 0.811, 0.2761], ["Mo", "2i", 0.2675, 0.5833, 0.7695], ["Mo", "2i", 0.3051, 0.1404, 0.7392], ["O", "2i", 0.0222, 0.8101, 0.1067], ["O", "2i", 0.059, 0.0433, 0.6961], ["O", "2i", 0.0821, 0.757, 0.4236], ["O", "2i", 0.0915, 0.6705, 0.1262], ["O", "2i", 0.104, 0.1931, 0.1274], ["O", "2i", 0.1243, 0.6281, 0.3429], ["O", "2i", 0.1699, 0.7215, 0.8408], ["O", "2i", 0.1995, 0.3714, 0.7902], ["O", "2i", 0.2158, 0.57, 0.6185], ["O", "2i", 0.2726, 0.1965, 0.5885], ["O", "2i", 0.2815, 0.956, 0.3269], ["O", "2i", 0.3243, 0.1541, 0.9072], ["O", "2i", 0.3656, 0.9604, 0.7044], ["O", "2i", 0.3612, 0.3914, 0.3519], ["O", "2i", 0.4407, 0.2935, 0.6753], ["O", "2i", 0.4786, 0.2565, 0.896], ["O", "2i", 0.4894, 0.6678, 0.8363], ["H", "2i", -0.0057, 0.7783, 0.8516], ["H", "2i", 0.0658, 0.1733, 0.0416], ["H", "2i", 0.2937, 0.3197, 0.2709], ["H", "2i", 0.4478, 0.4744, 0.3382]], "relaxed_in": "r²SCAN", "starting_structure": "a calculated one from the Materials Project"}, "ground_state": {"method": "r²SCAN", "program": "dft", "energy_above_hull_meV_per_atom": 105, "magnetic_order": "none"}, "notes_on_the_results": {"notes": ["Where the asymmetry is near 1, Vzz's sign and axis say little.", "The remaining notes are on the crystal's structure and ground state.", "The crystal's relaxation moved far from the starting structure."]}, "run_times": {"this_property": ["r²SCAN single point with electric field gradients (56 atoms, 60 k-points): 33 s on 16 vCPUs (AMD EPYC)."]}}